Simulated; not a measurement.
{"formula": "ZnSnAs2", "space_group": "I-42d", "property": "relaxed structure and ground state", "method": {"name": "r²SCAN+rVV10", "program": "dft", "spin_orbit_shift_from": {"band gap": "r²SCAN+rVV10+SOC", "formation energy": "r²SCAN+rVV10+SOC"}, "in_general": "The crystal is relaxed with density functional theory in a plane-wave PAW code, using r²SCAN+rVV10, with spin. That is r²SCAN, a meta-GGA functional, with the nonlocal rVV10 term for dispersion forces. DFT starts from a learned potential's guess (PET-MAD or PET-OMat) where that lies near the starting structure, and from the starting structure too where the guess goes far. A few collinear magnetic orders are tried wherever a moment survives, and the relaxation keeps the starting symmetry unless such an order lowers it. All this is at 0 K, for perfectly ordered crystals, without zero-point energy, spin–orbit coupling or a Hubbard U."}, "structure": {"cell": {"a": 5.84, "c": 11.715}, "sites": [["Zn", "4a", 0, 0, 0], ["Sn", "4b", 0, 0, 0.5], ["As", "8d", 0.2262, 0.25, 0.125]], "relaxed_in": "r²SCAN+rVV10", "starting_structure": "a measured one from the Crystallography Open Database", "before_relaxation": {"space_group": "I-42d", "cell": {"a": 5.851, "c": 11.702}, "sites": [["Zn", "4a", 0, 0, 0], ["Sn", "4b", 0, 0, 0.5], ["As", "8d", 0.237, 0.25, 0.125]]}}, "values": {"volume_Å3_per_atom": 24.97, "density_g_per_cm3": 5.55, "formation_energy_eV_per_atom": -0.249, "cohesive_energy_eV_per_atom": 3.07, "band_gap_eV": 0.37, "least_direct_gap_eV": 0.37, "formation_energy_with_spin_orbit_eV_per_atom": -0.247, "band_gap_with_spin_orbit_eV": 0.27, "magnetic_order": "none"}, "measured": ["Measured at an unlisted temperature: a = 5.851 Å and c = 11.702 Å (Pfister, Acta Crystallographica 16, 153, 1963; COD 2310651). The relaxed volume is 0.3% smaller. In the measured cell, the relaxed fractional coordinates put every atom within 0.07 Å of its measured place."], "notes_on_the_results": {"notes": ["Relaxed ZnSnAs₂: space group I-42d, 8 atoms in the primitive cell, 24.97 Å³ per atom, 5.55 g/cm³", "Neighbours: Zn has 4 As at 2.45 Å [ZnAs₄ tetrahedron]. Sn has 4 As at 2.61 Å [SnAs₄ tetrahedron]. As has 2 Zn at 2.45 Å and 2 Sn at 2.61 Å.", "Formation energy: −0.249 eV per atom, from hcp Zn (space group P6_3/mmc), grey Sn (space group Fd-3m) and grey As (space group R-3m).", "Magnetism: no moments survive from a start with parallel spins.", "Band gap (r²SCAN+rVV10): 0.37 eV, direct, at Γ.", "Band gap in r²SCAN+rVV10, with spin–orbit coupling: 0.27 eV, against 0.37 eV without it. With it the gap is direct, or nearly so. That change is small, as is the mean one in the direct gaps, so these bands are taken not to be inverted by it.", "In r²SCAN+rVV10 the coupling raises the formation energy by 0.002 eV per atom, to −0.247."]}, "run_times": {"this_calculation": ["r²SCAN+rVV10 single point, 6 runs (8 atoms): from 5 s (75 k-points, light settings) to 41 s (75 k-points, spin-polarised) on 4 vCPUs, summing to 2.1 min.", "r²SCAN+rVV10 relaxation (8 atoms, 5×5×5 k-mesh, 4 steps): 44 s on 4 vCPUs (AMD EPYC).", "r²SCAN+rVV10 single point with band energies, 3 runs (8 atoms, 147 k-points): from 14 s (bands at 3 k-points) to 25 s (bands at 70 k-points) on 4 vCPUs, summing to 62 s.", "r²SCAN+rVV10+SOC single point with band energies, 2 runs (8 atoms, 75 k-points): 17 s (bands at 8 k-points) and 47 s (with a search for the band edges over many further k-points) on 16 vCPUs (AMD EPYC).", "Together these used 33 vCPU-minutes."]}}